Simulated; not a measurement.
{"formula": "Cs2AgVS4", "space_group": "Fddd", "property": "an insulator's quasiparticle gap, as photoemission measures it", "method": {"name": "G₀W₀, starting from the crystal as relaxed in r²SCAN+rVV10", "program": "dft", "settings": {"start": "r²SCAN"}, "as_run": ["G₀W₀ from r²SCAN, by the DFT code, on the structure that r²SCAN+rVV10 relaxed in the DFT code, with the screening's full dependence on frequency and without spin–orbit coupling or phonons."], "by_quantity": ["band gap, least direct gap: G₀W₀ from r²SCAN"], "in_general": "One step of many-body perturbation theory corrects a starting functional's band edges for screened exchange and correlation. Excitons, phonons and spin–orbit coupling, which usually lower absorption edges, are left out. Started from r²SCAN it averaged 0.1 eV above 24 simple solids' measured gaps, and started from HSE06 0.3, scattering by 0.2. From r²SCAN, shallow filled d levels left gaps too narrow, by 1.4 eV in CuCl and 0.5 in ZnO, probably partly because our basis is incomplete. The DFT code calculates the quasiparticle levels. Our own scripts extrapolate them in plane waves and k-points, interpolate the corrections onto the crystal's denser bands, and for heavy atoms may estimate spin–orbit coupling from its effect in r²SCAN."}, "notes": ["G₀W₀ from r²SCAN, by the DFT code, on the structure that r²SCAN+rVV10 relaxed in the DFT code, with the screening's full dependence on frequency and without spin–orbit coupling or phonons."], "caution": "Some of these results are doubtful; see the notes after them.", "structure": {"origin_choice": 2, "cell": {"a": 5.812, "b": 13.916, "c": 23.981}, "sites": [["Cs", "16g", 0.125, 0.125, 0.4448], ["Ag", "8a", 0.125, 0.125, 0.125], ["V", "8b", 0.125, 0.125, 0.625], ["S", "32h", 0.0799, 0.2823, 0.9283]], "relaxed_in": "r²SCAN+rVV10", "starting_structure": "a measured one from the Crystallography Open Database"}, "values": {"band_gap_by_G₀W₀_from_r²SCAN_in_eV": 2.89, "least_direct_gap_by_G₀W₀_from_r²SCAN_in_eV": 3.05, "excess_of_the_least_direct_gap_over_the_band_gap_by_G₀W₀_from_r²SCAN_in_eV": 0.15}, "notes_on_the_results": {"notes": ["Band gap by G₀W₀: 2.89 eV, indirect, from a point near k = (0.52, 0, 0.05) to Γ. The least direct gap is 3.05 eV, at a point near k = (0.48, 0.03, 0.02). Here k is in the reciprocal axes of the conventional cell.", "In r²SCAN without rVV10, G₀W₀'s two edge states lie 1.63 eV apart. With bare exact exchange in place of r²SCAN's exchange and correlation they would lie 10.8 eV apart, so screening takes back 7.9 eV. The quasiparticles' weights Z are 0.75 at the top and 0.71 at the bottom.", "Convergence: 15 k-points, with the screening and the empty bands cut off at 100 eV, give an unconverged 3.18 eV. Extrapolating the mesh, from 5 and 15 points, changes that by −0.01 eV. Extrapolating the basis, by runs with harder PAW files and cutoffs of up to 260 eV on a coarser mesh, and by a remainder that is fitted to higher cutoffs in small cells, changes it by −0.28 eV. An edge lies between the mesh's points, where the correction is interpolated. The numerical error is about ±0.08 eV, mostly from the basis."], "on_the_method": {"caveats": ["An edge lies between the mesh's points, where the correction is interpolated. The numerical error is about ±0.08 eV, mostly from the basis."], "uncertainty_of_the_calculation": {"band gap": "0.08 eV"}}}, "run_times": {"this_calculation": ["G₀W₀@r²SCAN quasiparticle energies with their ground state, 3 runs (16 atoms): from 23 s (3 k-points, 1,175 bands, 100 eV screening cutoff) to 73 s (3 k-points, 1,259 bands, 105 eV screening cutoff) on 4 vCPUs (AMD EPYC), summing to 2.1 min.", "G₀W₀@r²SCAN quasiparticle energies with their ground state, 2 runs (16 atoms): 22 s (15 k-points, 1,175 bands, 100 eV screening cutoff) and 60 s (3 k-points, 2,408 bands, 165 eV screening cutoff) on 16 vCPUs (AMD EPYC).", "G₀W₀@r²SCAN quasiparticle energies with their ground state (16 atoms, 3 k-points, 4,690 bands, 260 eV screening cutoff): 94 s on 60 vCPUs (AMD EPYC).", "r²SCAN+rVV10 single point with band energies (16 atoms, 20 k-points, bands at 4 k-points): 14 s on 4 vCPUs (AMD EPYC).", "r²SCAN single point, 2 runs (16 atoms): 9 s (20 k-points) and 34 s (80 k-points) on 4 vCPUs (AMD EPYC).", "r²SCAN single point with band energies, 3 runs (16 atoms, 20 k-points): from 6 s (bands at 29 k-points) to 7 s (bands at 60 k-points) on 16 vCPUs (AMD EPYC), summing to 20 s.", "r²SCAN single point with band energies (16 atoms, 20 k-points, bands at 3 k-points): 16 s on 4 vCPUs (AMD EPYC).", "r²SCAN+SOC single point with band energies (16 atoms, 20 k-points, with a search for the band edges over many further k-points): 17 s on 16 vCPUs (AMD EPYC).", "Together these used 2.3 vCPU-hours."]}}